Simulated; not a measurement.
{"formula": "Sr3TaO6", "space_group": "P2_1/c", "property": "orbital make-up of the electronic states", "method": {"name": "r²SCAN, with Löwdin's projections of the states", "program": "our DFT code", "known_error": "In our tests on 61 crystals, our DFT code and VASP agreed within 0.05 eV on a centre and 1 point on a share nine times in ten, but another choice of orbitals often changes a share by 10 to 60% of itself, and typically moves a centre by 0.1 eV, or by 0.3 for an early metal's d and 0.7 for a metal's p."}, "notes": ["Our DFT code projects the states on free atoms' orbitals, made orthogonal by Löwdin's method, and our own script averages over energy, so counts and shares are approximate.", "A shell's centre is the mean energy of the middle 80% of its filled states, over all its element's atoms, and its marks are the means around their 10% and 90% points. Its count includes its share of the bonds, so a formally empty shell has one too.", "What a shell has below the lowest energy that is counted, as in the 2s bands of N, O and F, is left out, so its count can be short.", "Energies are from the Fermi level, and states are counted down to −12 eV. A shell may have gaps between its marks, so its centre is a mean and needn't be a level. Weight in a distant band can pull a mark far out, and the centre too.", "Densities of states are of both spins, and are converged to about 5%, except beside narrow peaks and in dips. Those at the Fermi level are averaged over about 0.1 eV, so beside a steep edge they take in its tail.", "The rest of the states lies in shells that aren't named, such as most elements' outer s, or in no orbital, as between the atoms. Most metals' empty p shells aren't projected on, so their neighbours' counts and shares take in part of that weight.", "The empty d shell of Sr is projected on for the shares, and not for the counts.", "The d shell of Sr is wide enough to take in part of the neighbours' states, so its weight at the Fermi level can be too high.", "These states are calculated without spin–orbit coupling, which would split Ta 5d.", "The remaining notes are on the crystal's structure and ground state.", "Without a U, r²SCAN can turn an insulating oxide or halide with moments into a metal.", "r²SCAN can give a metal moments that are too large, or that the real one lacks, and can choose the wrong order."], "caution": "The crystal's structure or ground state is in some doubt; see the notes after the results.", "values": {"filled_shells": {"Ta 5d": {"electrons_per_atom": 2.3, "centre_eV": -3.01, "lower_mark_eV": -3.5, "upper_mark_eV": -2.5}, "O 2p": {"electrons_per_atom": 5.1, "centre_eV": -1.55, "lower_mark_eV": -3.2, "upper_mark_eV": -0.3}}, "states_at_the_fermi_level_per_eV_per_atom": 0.35, "mean_states_per_eV_per_atom_in_ranges_from_the_fermi_level": {"−1.5 to 0 eV": 1.14, "−0.3 to 0 eV": 1.03, "0 to 0.3 eV": 0.33, "0 to 1.5 eV": 0.067}, "shares_at_the_fermi_level_percent": {"O 2p": 94, "Sr 4d": 3, "the rest": 2}, "states_at_the_fermi_level_per_eV_per_atom_of_its_element": {"Sr 4d": 0.036, "Ta 5d": 0.013, "O 2p": 0.55}}, "structure": {"cell": {"a": 5.89, "b": 6.157, "c": 10.216, "beta": 124.61}, "sites": [["Sr", "2a", 0, 0, 0], ["Sr", "4e", 0.2226, 0.0535, 0.7415], ["Ta", "2d", 0.5, 0, 0.5], ["O", "4e", 0.1799, 0.1772, 0.4523], ["O", "4e", 0.2586, 0.7359, 0.4293], ["O", "4e", 0.392, 0.0537, 0.2793]], "relaxed_in": "r²SCAN", "starting_structure": "a calculated one from the Alexandria database"}, "ground_state": {"method": "r²SCAN", "program": "our DFT code", "energy_above_hull_meV_per_atom": 83, "magnetic_order": "ferromagnetic", "kind_of_order_is_decided_in_this_method": false}, "notes_on_the_results": {"notes": ["Within 1.5 eV of the Fermi level the density of states, per eV and atom and averaged over about 0.1 eV, is highest (1.70) at −0.35 eV. It stays above half of that from −1.03 to −0.12 eV. Within 1.5 eV of the Fermi level it is lowest (0.000) at the upper end of that range.", "The remaining notes are on the crystal's structure and ground state.", "The magnetic order is undecided, since the lowest states are too close to rank with confidence."]}, "run_times": {"this_property": ["Our DFT code, r²SCAN single point with density of states, 2 runs (20 atoms, 180 k-points, 968-point k-mesh for the density of states, spin-polarised): 2.0 to 2.1 min each on 16 vCPUs (AMD EPYC).", "Of these, the runs added for the analysis of the shells (methods run: r²SCAN) used 32 vCPU-minutes.", "Of these, the runs added for the analysis of the Fermi level (methods run: r²SCAN) used 33 vCPU-minutes.", "A calculation may also rest on runs that weren't added for it."]}}